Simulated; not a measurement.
{"formula": "Tm4O4(BO3)Cl", "space_group": "P2_1/c", "property": "point defect", "of": {"defect": "O on Cl's site"}, "method": {"name": "HSE06 supercell at one k-point, with the atoms held where r²SCAN left them after a search in PBEsol, and corrected for its size", "program": "VASP 6.6.1, with our DFT code for the band gap and the permittivities, and pydefect 0.10.1 for the correction"}, "notes": ["Charges from +3 to −1 were calculated, in a supercell of 104 atoms whose images lie 11.5 Å apart. There, at one mean-value k-point, away from Γ, VASP relaxed 16 defect structures with PBEsol, and then, with r²SCAN, the best at each charge that the defect held. A relaxation stops, often at its first step in the second functional, once it is predicted to gain under 4 meV more in the first or 8 meV in the second, and that gain is counted. One that runs out of steps may have up to 50 meV left. The size correction (after Kumagai and Oba) uses a static permittivity of 9.2 to 12.7 by axis.", "Only the nearest neighbours are listed, so longer bonds may be left out.", "The remaining notes are on the crystal's structure and ground state.", "Tm is calculated as trivalent, with its 4f electrons held in the core, so their moment and levels are left out. Its PAW file is pslibrary's, regenerated with an added f projector that was set by agreement with VASP.", "Tm's empty 4f level may really lie below the conduction band, and narrow the gap.", "The gap in r²SCAN is usually too narrow, unless a real 4f level lies inside it."], "caution": "Some of these results are doubtful; see the notes after them.", "structure": {"cell": {"a": 8.403, "b": 7.875, "c": 11.953, "beta": 118.92}, "sites": [["Tm", "4e", 0.0677, 0.1403, 0.4184], ["Tm", "4e", 0.0722, 0.6169, 0.4067], ["Tm", "4e", 0.295, 0.1239, 0.7768], ["Tm", "4e", 0.3178, 0.6147, 0.7778], ["B", "4e", 0.3701, 0.1317, 0.0859], ["O", "4e", 0.04, 0.1226, 0.5971], ["O", "4e", 0.0765, 0.6205, 0.5928], ["O", "4e", 0.1809, 0.1176, 0.2825], ["O", "4e", 0.1874, 0.6374, 0.2716], ["O", "4e", 0.2705, 0.1091, 0.9559], ["O", "4e", 0.3869, 0.2072, 0.6334], ["O", "4e", 0.4415, 0.5022, 0.6674], ["Cl", "4e", 0.3802, 0.6552, 0.0293]], "relaxed_in": "r²SCAN", "starting_structure": "a calculated one from the Materials Project"}, "values": {"host_band_gap_eV": 6.53, "stable_charges": [2, 1, -1], "further_charges_may_be_stable": true, "transition_levels": [{"charges": "+2/+1", "above_valence_band_eV": 0.44, "below_conduction_band_eV": 6.1}, {"charges": "+1/-1", "above_valence_band_eV": 1.85, "below_conduction_band_eV": 4.68}]}, "ground_state": {"method": "r²SCAN", "program": "our DFT code", "energy_above_hull_meV_per_atom": 2, "magnetic_order_without_4f_moments": "none"}, "notes_on_the_results": {"notes": ["VASP then ran HSE06 on four of the defect's structures and on the perfect cell, with the atoms held. Those are the states that were stable in r²SCAN or might become so, and the hybrid hasn't tested any other charge. The valence-band top is the perfect cell's highest level, moved by r²SCAN's step from its k-point to the true top, and the gap of 6.5 eV is HSE06's by our DFT code. The 4f electrons of Tm are held in the core, so any band edge, level or trapping that they would bring is left out.", "As the Fermi level rises through the gap, the defect's charge goes from +2 to +1, then −1. (+2/+1) lies 0.44 eV above the valence-band top and 6.10 eV below the conduction-band bottom. (+1/−1) lies 1.85 eV above the valence-band top and 4.68 eV below the conduction-band bottom. It takes more than one electron at once, but there the charge 0 lies 0.08 eV higher, so near that a negative U isn't shown.", "Counting from the valence-band top, the study from r²SCAN's energies, in the same gap, has (+2/+1) at 0.52 eV; (+1/0) at 1.74 eV; (0/−1) at 1.76 eV.", "At a charge of −1, it has 3 Tm at 2.14 to 2.23 Å and 5 O at 2.61 to 3.57 Å, where Cl had 5 Tm at 2.81 to 3.27 Å and 9 O at 3.07 to 3.42 Å (of which 2 Tm are now 3.98 to 4.18 Å away and 4 O are now 3.44 to 4.22 Å away), and lies 1.1 Å off the site. At a charge of +1, it has 6 O at 1.52 to 3.44 Å and 2 Tm at 2.20 to 2.23 Å, where Cl had 5 Tm at 2.81 to 3.27 Å and 9 O at 3.07 to 3.42 Å (of which 3 Tm are now 3.70 to 4.77 Å away and 3 O are now 4.23 to 4.89 Å away), and lies 1.6 Å off the site. At a charge of +2, with one unpaired electron and 83% of the atoms' spin on two O, it has 6 O at 1.39 to 3.32 Å and 2 Tm at 2.31 Å, where Cl had 5 Tm at 2.81 to 3.27 Å and 9 O at 3.07 to 3.42 Å (of which 3 Tm are now 3.71 to 4.59 Å away and 3 O are now 4.13 to 4.72 Å away), and lies 1.4 Å off the site.", "At a charge of +2, HSE06 leaves a force of 1.9 eV/Å, net of any in the perfect cell, on an atom, so that state might gain up to some tenths of an eV by relaxing.", "In the study in r²SCAN, the last hole at a charge of +2 is bound hardly more deeply, if at all, than one that traps itself in the perfect crystal, which gains 0.88 eV with its self-interaction avoided. So it may belong or pass to the host, and that charge may not be stable. HSE06 often makes so wide a gap too narrow, by a few tenths of an eV or, in the widest, by over 2 eV, so levels may lie further from one edge or both than is given, and one just inside the true gap may be missed."], "on_the_method": {"known_error": "This sort of defect wasn't checked systematically, but donors' levels deeper than 0.1 eV were 0.3 eV from measured ones on average, and anion vacancies' 0.5 eV."}}, "run_times": {"this_property": ["Our DFT code, r²SCAN single point (52 atoms, 18 k-points): 16 s on 16 vCPUs (AMD EPYC).", "Our DFT code, HSE06 single point with band energies (52 atoms, 12 k-points, bands at 1 k-point): 3.5 min on 32 vCPUs (AMD EPYC).", "Our DFT code, r²SCAN single point with band energies (52 atoms, 30 k-points, bands at 4 k-points): 17 s on 16 vCPUs (AMD EPYC).", "Our DFT code, r²SCAN DFPT Γ-point phonons, permittivity and Born charges with their ground state (52 atoms, 18 k-points, 32-point k-mesh for the field's response in a reduced basis): 62 min on 16 vCPUs (AMD EPYC).", "pydefect, finite-size charge corrections, 20 runs: 2 to 4 s each on 4 vCPUs, summing to 49 s.", "Its runs, timed or not, include those on the perfect crystal, and the semilocal search for the defect's structures."]}}